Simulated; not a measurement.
{"formula": "Ba4ZrN4", "space_group": "P-1", "property": "large polarons", "method": {"name": "r²SCAN, by Fröhlich's model and Feynman's solution of it, from the band masses, the Born charges and the vibrations at Γ", "program": "dft", "known_error": "In our tests on six simple semiconductors and halides, the electrons' coupling lay within 20% of the value that follows from measurements in five (listed by Devreese, arXiv:cond-mat/0004497) and was half of it in CuCl (whose measured phonon we took from memory), and holes, edges of d or f bands and compounds of Pb, Bi or Po weren't tested."}, "notes": ["Masses are in electron masses, at the polar phonons' energy from each band edge, and α is the Fröhlich coupling. The model leaves out short-range forces, which can trap a carrier whatever its α.", "Here k is in the reciprocal vectors of the cell that is given.", "The remaining notes are on the crystal's structure and ground state.", "The gap in r²SCAN is typically 20 to 30% too narrow, by our tests."], "caution": "Some of these results are doubtful; see the notes after them.", "structure": {"cell": {"a": 6.857, "b": 6.87, "c": 9.99, "alpha": 71.71, "beta": 78.7, "gamma": 65.79}, "sites": [["Ba", "2i", 0.2152, 0.4766, 0.118], ["Ba", "2i", 0.2367, 0.9204, 0.3378], ["Ba", "2i", 0.2453, 0.2618, 0.5351], ["Ba", "2i", 0.2824, 0.008, 0.9368], ["Zr", "2i", 0.2801, 0.6578, 0.7419], ["N", "2i", 0.0366, 0.8265, 0.8725], ["N", "2i", 0.1114, 0.6786, 0.5785], ["N", "2i", 0.4486, 0.3462, 0.8746], ["N", "2i", 0.487, 0.832, 0.6858]], "relaxed_in": "r²SCAN", "starting_structure": "a calculated one from the Materials Project"}, "values": {"electron_frohlich_coupling": 2.1, "electron_polaron_binding_meV": 86, "electron_polaron_mass_m_e": 1.3, "hole_frohlich_coupling": 2.45, "hole_polaron_binding_meV": 99, "hole_polaron_mass_m_e": 2.2, "mean_longitudinal_polar_phonon_meV": 39}, "ground_state": {"method": "r²SCAN", "program": "dft", "energy_above_hull_meV_per_atom": 20, "magnetic_order": "none"}, "notes_on_the_results": {"notes": ["ε∞ is 6.79 and ε₀ is 27.0, and 1/ε∞ − 1/ε₀, as a mean over directions, is 0.110. The longitudinal polar modes that screen most lie between 19 and 71 meV. One mean stands for them only roughly.", "Electrons, at the zone-boundary point k = (0.5, 0.5, 0): the conductivity mass is 0.78, and α uses ⟨√m⟩² = 1.0. Summed over the polar modes, α is 2.10, and with a mean phonon of 40 meV the length √(ħ/2mω) is 9.8 Å. The polaron is bound by 86.2 meV, and its mass is 1.3. With the band's anisotropy, the coupling adds to the polaron's mass, to first order, as α = 2.66 would in a round band. By direction and band, the masses run from about 0.47 to 5.0 or more, so one mass stands for them only roughly. Another valley at Γ, 0.09 eV further from the gap, is left out.", "Holes, at the zone-boundary point k = (0.5, 0.5, 0): the conductivity mass is 1.3, and α uses ⟨√m⟩² = 1.3. Summed over the polar modes, α is 2.45, and with a mean phonon of 39 meV the length √(ħ/2mω) is 8.7 Å. The polaron is bound by 98.8 meV, and its mass is 2.2. With the band's anisotropy, the coupling adds to the polaron's mass, to first order, as α = 2.71 would in a round band. By direction and band, the masses run from about 0.87 to 3.8 or more, so one mass stands for them only roughly. Another valley at a point near k = (0.09, 0.09, −0.07), 0.14 eV further from the gap, is left out.", "Each band within 0.12 eV of an edge is calculated out to 0.4 Å⁻¹ from it, and interpolated smoothly between the calculated directions. The conductivity mass is from the carriers' mean squared speed in those bands, by Boltzmann's weights. Their kT is set to two fifths of the phonons' energy, so that a parabolic band's current would be carried at that energy.", "For the coupling and the range of masses, a band is taken as a parabola in each direction, which understates α and the polaron's mass where it flattens further out. Where it doesn't reach the phonons' energy, the parabola is fitted where it comes nearest to that, and is rough. In the coupling, a split-off band counts by its Boltzmann factor at 300 K, or is left out if it's over 0.04 eV away and flat in some direction. A polaron's mass is the conductivity mass times the factor that Feynman's whole solution gives for the ellipsoid that best fits its band.", "With so narrow a calculated gap, ε∞ and a light band's mass can be far off, and the polarons' values with them."]}, "run_times": {"this_property": ["r²SCAN DFPT Γ-point phonons, permittivity and Born charges with their ground state (18 atoms, 60 k-points, further k-points of its own for the field's response): 1.9 min on 16 vCPUs (AMD EPYC).", "r²SCAN single point with band energies, 4 runs (18 atoms, 24 k-points): from 7 s (bands at 15 k-points) to 31 s (bands at 189 k-points) on 16 vCPUs (Intel Xeon), summing to 63 s.", "r²SCAN single point with band energies, 3 runs (18 atoms, 24 k-points, bands at 7 k-points): 15 to 17 s each on 4 vCPUs (Intel Xeon), summing to 47 s.", "Together these used 51 vCPU-minutes."]}}